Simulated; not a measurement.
{"formula": "BaMg2MnH8", "space_group": "P-3m1", "property": "electric field gradients and quadrupole couplings", "method": {"name": "r²SCAN", "program": "dft", "known_error": "In our tests on 74 crystals, none a known magnet or with a U, 83 quadrupole couplings lay typically 10% from the measured ones, but small ones can be far off, and in four salts with nearly degenerate d orbitals Fe's Mössbauer splittings were mostly 1.6 to 3 times too large."}, "notes": ["The gradients are for atoms at rest. Vzz is the tensor's principal value of largest size. A coupling is the size of eQVzz/h, for the isotope's tabulated quadrupole moment Q (Stone, IAEA, INDC(NDS)-0833, 2021). A site's number counts its element's sites in the structure's order.", "The gradients are those of the magnetic state, whose order, uneven filling of the orbitals or slight distortion can give a site a gradient or an asymmetry that the structure's symmetry forbids. Where it makes a site's atoms differ, the largest is given. An NQR line leaves out the hyperfine field of that order, which would split it.", "Our tests had no ²H.", "The remaining notes are on the crystal's structure and ground state.", "r²SCAN can choose the wrong magnetic order, or give one to a crystal that really has none."], "caution": "The crystal's structure or ground state is in some doubt; see the notes after the results.", "structure": {"cell": {"a": 4.636, "c": 6.826}, "sites": [["Ba", "1a", 0, 0, 0], ["Mg", "2d", "1/3", "2/3", 0.3881], ["Mn", "1b", 0, 0, 0.5], ["H", "2d", "1/3", "2/3", 0.108], ["H", "6i", 0.1669, 0.8331, 0.6326]], "relaxed_in": "r²SCAN", "starting_structure": "a calculated one, made by putting other elements into a structure from the Materials Project or the Crystallography Open Database and relaxing it with the learned potential PET-OMat"}, "values": {"sites": {"Ba": {"Vzz_1e21_V_per_m2": -1.56, "asymmetry": 0.0, "isotope": "137Ba", "quadrupole_coupling_size_MHz": 8.91, "highest_NQR_line_MHz": 4.46}, "Mg": {"Vzz_1e21_V_per_m2": -0.6, "asymmetry": 0.0, "isotope": "25Mg", "quadrupole_coupling_size_MHz": 2.88, "highest_NQR_line_MHz": 0.864}, "Mn": {"Vzz_1e21_V_per_m2": 8.53, "asymmetry": 0.04, "Vzz_axis": "along c", "isotope": "55Mn", "quadrupole_coupling_size_MHz": 68.1, "highest_NQR_line_MHz": 20.4}, "H1": {"Vzz_1e21_V_per_m2": 0.27, "asymmetry": 0.0, "isotope": "2H", "quadrupole_coupling_size_MHz": 0.018, "highest_NQR_line_MHz": 0.014}, "H2": {"Vzz_1e21_V_per_m2": 0.8, "asymmetry": 0.3, "isotope": "2H", "quadrupole_coupling_size_MHz": 0.055, "highest_NQR_line_MHz": 0.046}}}, "ground_state": {"method": "r²SCAN", "program": "dft", "energy_above_hull_meV_per_atom": 0, "magnetic_order": "antiferromagnetic"}, "notes_on_the_results": {"notes": ["By Löwdin's projections, Mn's d orbitals hold 6.20 electrons, and dxy + dx²−y² − (dxz + dyz)/2 − dz² is +0.63, with z along the axis of Vzz. These counts move charge from anions to cations, so they compare only between sites with like neighbours, and to about 0.03 electron. A positive imbalance makes Vzz more positive, but uneven p orbitals, which aren't counted, often outweigh it.", "The remaining notes are on the crystal's structure and ground state.", "Without a U, the gap in r²SCAN of a compound with moments on an open d shell can be several times too narrow."]}, "run_times": {"this_property": ["r²SCAN single point with electric field gradients (24 atoms, 256 k-points, spin-polarised): 38 s on 16 vCPUs (Intel Xeon).", "r²SCAN single point (24 atoms, 256 k-points, spin-polarised): 19 s on 16 vCPUs (AMD EPYC).", "Together these used 15 vCPU-minutes."]}}